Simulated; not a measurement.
{"formula": "Rb2NaScSb2", "space_group": "Ibam", "property": "electric field gradients and quadrupole couplings", "method": {"name": "r²SCAN+rVV10", "program": "dft", "known_error": "In our tests on 74 crystals, 83 quadrupole couplings of various elements lay typically 10% from the measured ones, and within 25% four times in five, though small ones can be far off."}, "notes": ["The gradients are for atoms at rest. Vzz is the tensor's principal value of largest size. A coupling is the size of eQVzz/h, for the isotope's tabulated quadrupole moment Q (Stone, IAEA, INDC(NDS)-0833, 2021).", "Spin–orbit coupling is left out, which can move the gradients at and beside Sb. In our tests it moved some heavy elements' by next to nothing, and Bi's in Bi₂Se₃ by over half.", "The remaining notes are on the crystal's structure and ground state.", "The gap in r²SCAN+rVV10 is typically 20 to 30% too narrow, by our tests."], "caution": "Some of these results are doubtful; see the notes after them.", "values": {"sites": {"Rb": {"Vzz_1e21_V_per_m2": -0.96, "asymmetry": 0.67, "isotope": "87Rb", "quadrupole_coupling_size_MHz": 3.09, "highest_NQR_line_MHz": 1.66}, "Na": {"Vzz_1e21_V_per_m2": -0.78, "asymmetry": 0.87, "isotope": "23Na", "quadrupole_coupling_size_MHz": 1.97, "highest_NQR_line_MHz": 1.1}, "Sc": {"Vzz_1e21_V_per_m2": -1.99, "asymmetry": 0.29, "isotope": "45Sc", "quadrupole_coupling_size_MHz": 10.6, "highest_NQR_line_MHz": 2.25}, "Sb": {"Vzz_1e21_V_per_m2": 8.28, "asymmetry": 0.04, "Vzz_axis": "at 87° to its shortest bond (to Sc)", "isotope": "121Sb", "quadrupole_coupling_size_MHz": 109, "highest_NQR_line_MHz": 32.6}}}, "structure": {"cell": {"a": 7.317, "b": 16.482, "c": 7.222}, "sites": [["Rb", "8j", 0.2208, 0.1766, 0], ["Na", "4a", 0, 0, 0.25], ["Sc", "4b", 0.5, 0, 0.25], ["Sb", "8j", 0.2167, 0.4038, 0]], "relaxed_in": "r²SCAN+rVV10", "starting_structure": "a calculated one from the Alexandria database"}, "ground_state": {"method": "r²SCAN+rVV10", "program": "dft", "energy_above_hull_meV_per_atom": 0, "magnetic_order": "none"}, "notes_on_the_results": {"notes": ["Among the atoms of Sb, Vzz lies along 2 different directions.", "By Löwdin's projections, Sb's p orbital along the axis of Vzz holds 1.51 electrons, and the two across it 1.51 each on average. These counts move charge from anions to cations, so they compare only between sites with like neighbours, and to about 0.03 electron. In our tests an imbalance of under 0.2 electron followed the gradient poorly.", "Where the asymmetry is near 1, Vzz's sign and axis say little."]}, "run_times": {"this_property": ["r²SCAN+rVV10 single point with electric field gradients (12 atoms, 96 k-points): 44 s on 4 vCPUs (Intel Xeon).", "r²SCAN+rVV10 single point (12 atoms, 96 k-points): 64 s on 4 vCPUs (Intel Xeon).", "Together these used 7.2 vCPU-minutes."]}}